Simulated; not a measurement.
{"conductor": "Cu (fcc)", "boundary": "Σ13 (510)[001] symmetric tilt boundary", "disorientation_deg": 22.6, "guest": "Zn", "series": ["The resistance that guests add to the Σ13 (510)[001] symmetric tilt boundary of Cu (fcc)", "The resistance that Zn adds to conductors' grain boundaries"], "method": "Landauer transmission at zero bias between two semi-infinite perfect crystals, from plane-wave PAW DFT in our DFT code, in r²SCAN, PBEsol and LAK (the meta-GGA of Lebeda, Aschebrock and Kümmel), all on one structure. The junction's potential comes from a slab of 138 atoms, with about 15 Å or more of each crystal, k-points that span 38 Å or more, a Gaussian smearing of 0.1 eV and no search for lower electronic states. Each crystal's potential comes from a bulk run of its own. The plane waves fade out smoothly around 450 eV in r²SCAN, 360 eV in PBEsol and 570 eV in LAK. The conductance per area, G, is averaged over the electrons' energies at 300 K, with the atoms at rest, and is summed over 1,505 inequivalent k-points in r²SCAN, which the program refined. With G₁ and G₂ the perfect crystals' ballistic conductances, the specific resistance is 1/G − (1/G₁ + 1/G₂)/2, a formula that takes the arriving electrons' directions to be randomised. 1 fΩ m² is 10⁻¹⁵ Ω m². Those sizes and methods are of the cell with 3.07 guests per nm². The clean boundary has the same cutoffs, in its own repeat.", "structure_found_by": "The clean boundary is flat, ordered and at 0 K. 1,031 trials on interatomic potentials, ranked by the learned potential PET-MAD, proposed its forms. r²SCAN relaxed the best in a periodic bicrystal, whose boundaries are about 12 Å apart, and this is the lowest that ended soundly, or the simplest that ties with it. It was then set between two perfect crystals at r²SCAN's lattice, which were held at the offset of that bicrystal's grains, and r²SCAN relaxed the 18 Å between them again, in a slab with about 7 Å or more of each. At 1.02 guests per nm², a learned potential proposed the guest's sites, r²SCAN relaxed 8 of them, and the lowest sound one was taken. Each denser cell starts from that site in a smaller repeat, with no new search, so it needn't be the lowest form at its coverage, and whether it would form wasn't calculated. Every cell was relaxed as a bicrystal with guests at one of its two boundaries, whose grains could part and slide, and then between perfect crystals as the clean one was. The guests are an ordered array, and not a random one. The dilute guest had no moment over 0.1 μB, so no cell has spin.", "tests": "On 15 ordered grain boundaries in 11 conductors, 25 Å of each crystal in the slab changed the resistance by at most 0.5%. Relaxing a region about 10 Å thicker around each of those boundaries changed its resistance by at most 2%. As a second code, SIESTA with TBtrans repeated 200 of our smaller ordered boundaries in PBEsol, on the same structures and by the same formula. Of those, 95 had a guest, and 183 were drawn at random. It gave no result on 2 more. Our DFT code's whole resistance differed from SIESTA's by a median 1.3%, and by at most 20%. In seven null tests, in which the guest was the host's own atom in a shaken supercell, the resistance came within 1.5% of the clean boundary's, and our margin for a real change is twice that. Without the refined run, what the guests add in the main method moved by a median 0.2% of the clean boundary's resistance, and by at most 3%, in 51 cells of 19 cases. A null test at copper's coherent twin was then 3.6% off, so without that run the margin is 7% at a boundary that reflects under a tenth.", "lab_check": "We found no usable measurement of what a known amount of an impurity adds to a boundary's resistance. On elemental metals' clean boundaries this method missed its lab check, as in earlier studies, since real polycrystals resisted up to several times as much.", "the_dilute_site": {"about": "In r²SCAN, PBEsol and RPBE, on r²SCAN's structures, scaled to each method's lattice, at a fixed length and at 0 K. A negative energy favours the boundary over the guest's lowest site in the bulk. In 20 tests, twice the area moved such an energy by about 0.04 eV on average (3 to 6% of the mean size), and by 0.2 eV at most. The lab check above isn't of these energies.", "sort": "in place of Cu", "distance_from_the_boundary's_plane_A": 0.01, "segregation_energy_eV": {"r²SCAN": -0.21, "PBEsol": -0.23, "RPBE": -0.2}}, "by_coverage": [{"guests_per_nm2": 1.02, "guests'_spacing_along_their_rows_and_between_those_A": [9.1, 10.8], "doubts": ["Some of these results are doubtful; see the notes after them."], "results": {"r²SCAN": {"specific_resistance_fOhm_m2": 0.107, "conductance_per_fOhm_m2": 1.007, "perfect_crystal's_ballistic_conductance_per_fOhm_m2": 1.13, "percent_of_channels_reflected": 10.8, "program's_estimate_of_the_k_sum's_error_in_the_conductance_percent": 0.4}, "PBEsol": {"specific_resistance_fOhm_m2": 0.106, "conductance_per_fOhm_m2": 1.011, "perfect_crystal's_ballistic_conductance_per_fOhm_m2": 1.13, "percent_of_channels_reflected": 10.7, "program's_estimate_of_the_k_sum's_error_in_the_conductance_percent": 0.3}, "LAK": {"specific_resistance_fOhm_m2": 0.111, "conductance_per_fOhm_m2": 1.001, "perfect_crystal's_ballistic_conductance_per_fOhm_m2": 1.13, "percent_of_channels_reflected": 11.1, "program's_estimate_of_the_k_sum's_error_in_the_conductance_percent": 0.4}}, "clean_boundary's_specific_resistance_fOhm_m2": {"r²SCAN": 0.112, "PBEsol": 0.111, "LAK": 0.115}, "added_resistance_fOhm_m2": {"r²SCAN": -0.005, "PBEsol": -0.005, "LAK": -0.005}, "added_as_percent_of_the_clean": {"r²SCAN": -5, "PBEsol": -5, "LAK": -4}, "agreement": "All 3 methods with a value have it lower the resistance, by 4% to 5%.", "in_r²SCAN": {"guest's_neighbours_within_1.25_times_its_shortest_bonds_A": {"Cu": [2.58, 2.58, 2.66, 2.66, 2.66, 2.66, 2.85, 2.85, 2.94, 2.94, 2.94, 2.94, 3.03, 3.03]}, "widening_over_the_clean_boundary_A": 0.02, "grains'_slide_from_the_start_A": 0.0, "largest_change_in_a_distance_under_3.5_A_from_the_start_A": 0.03, "guest's_Bader_charge_e": 0.33}, "notes_on_the_results": {"doubts": ["In r²SCAN and PBEsol and LAK this cell or the clean one lacks the second, refined self-consistent run, so their difference is less sure."]}}, {"guests_per_nm2": 3.07, "guests'_spacing_along_their_rows_and_between_those_A": [3.6, 9.1], "doubts": ["Some of these results are doubtful; see the notes after them."], "results": {"r²SCAN": {"specific_resistance_fOhm_m2": 0.11, "conductance_per_fOhm_m2": 1.005, "perfect_crystal's_ballistic_conductance_per_fOhm_m2": 1.13, "percent_of_channels_reflected": 11.0, "program's_estimate_of_the_k_sum's_error_in_the_conductance_percent": 0.3}, "PBEsol": {"specific_resistance_fOhm_m2": 0.108, "conductance_per_fOhm_m2": 1.01, "perfect_crystal's_ballistic_conductance_per_fOhm_m2": 1.13, "percent_of_channels_reflected": 10.9, "program's_estimate_of_the_k_sum's_error_in_the_conductance_percent": 0.4}, "LAK": {"specific_resistance_fOhm_m2": 0.116, "conductance_per_fOhm_m2": 0.9968, "perfect_crystal's_ballistic_conductance_per_fOhm_m2": 1.13, "percent_of_channels_reflected": 11.5, "program's_estimate_of_the_k_sum's_error_in_the_conductance_percent": 0.4}}, "clean_boundary's_specific_resistance_fOhm_m2": {"r²SCAN": 0.112, "PBEsol": 0.111, "LAK": 0.115}, "added_resistance_fOhm_m2": {"r²SCAN": -0.003, "PBEsol": -0.004, "LAK": 0.0}, "added_as_percent_of_the_clean": {"r²SCAN": -2, "PBEsol": -3, "LAK": 0}, "agreement": "The change is within our margin of 3% in some of the methods.", "in_r²SCAN": {"guest's_neighbours_within_1.25_times_its_shortest_bonds_A": {"Cu": [2.58, 2.58, 2.66, 2.66, 2.66, 2.66, 2.86, 2.86, 2.95, 2.95, 2.96, 2.96, 3.05, 3.06]}, "widening_over_the_clean_boundary_A": 0.04, "grains'_slide_from_the_start_A": 0.01, "largest_change_in_a_distance_under_3.5_A_from_the_start_A": 0.06, "guest's_Bader_charge_e": 0.33}, "notes_on_the_results": {"doubts": ["In r²SCAN and PBEsol and LAK this cell or the clean one lacks the second, refined self-consistent run, so their difference is less sure."]}}], "the_boundary": {"about": "In r²SCAN, for the clean boundary in the periodic bicrystal. A bond joins atoms within 3.05 Å. An atom is disturbed if its neighbours lie, as a root mean square, over a tenth of the shortest bond from their places in either grain.", "lattice_constants_A": [3.576, 3.576, 3.576], "energy_J_m2": 0.942, "excess_volume_A3_per_A2": 0.22, "repeat's_area_A2": 32.6, "the_boundary's_plane_is": "a mirror", "disturbed_atoms_per_nm2": 30.7, "net_bonds_missing_per_nm2": 6.1, "shortest_distances_A": {"bicrystal": {"Cu–Cu": 2.31}, "bulk": {"Cu–Cu": 2.53}}}, "structure_at_3.07_guests_per_nm2": {"guest's_place_among_the_atoms_between_counted_from_0": 24, "repeat_in_the_plane_A": [[3.5757, 0.0, 0.0], [0.0, 9.1162, 0.0]], "lower_crystal": {"fills_the_heights_below_A": 2.93, "vectors_A": [[-3.5757, 0.0, 0.0], [0.0, -9.1162, 0.0], [1.7878, -1.7531, 0.3506]], "atoms_A": [["Cu", 2.685, 5.436, 5.911]]}, "atoms_between_A": [["Cu", 2.685, 1.228, 3.106], ["Cu", 0.897, 8.588, 3.461], ["Cu", 2.685, 6.835, 3.817], ["Cu", 0.897, 5.09, 4.16], ["Cu", 2.685, 3.338, 4.502], ["Cu", 0.897, 1.582, 4.854], ["Cu", 2.685, 8.939, 5.211], ["Cu", 0.897, 7.182, 5.579], ["Cu", 2.685, 5.428, 5.932], ["Cu", 0.897, 3.686, 6.258], ["Cu", 2.685, 1.945, 6.598], ["Cu", 0.897, 0.198, 6.954], ["Cu", 2.685, 7.539, 7.318], ["Cu", 0.897, 5.748, 7.693], ["Cu", 2.685, 4.002, 8.051], ["Cu", 0.897, 2.32, 8.374], ["Cu", 2.685, 0.59, 8.691], ["Cu", 0.897, 7.903, 9.014], ["Cu", 2.685, 6.058, 9.397], ["Cu", 0.897, 4.314, 9.897], ["Cu", 2.685, 2.711, 10.272], ["Cu", 0.897, 0.986, 10.414], ["Cu", 2.685, 8.205, 10.664], ["Cu", 0.897, 6.407, 11.019], ["Zn", 2.685, 4.828, 12.19], ["Cu", 0.897, 8.513, 12.193], ["Cu", 2.685, 1.152, 12.193], ["Cu", 0.897, 2.966, 12.193], ["Cu", 0.897, 6.407, 13.367], ["Cu", 2.685, 8.206, 13.722], ["Cu", 0.897, 0.986, 13.973], ["Cu", 2.685, 2.711, 14.115], ["Cu", 0.897, 4.314, 14.488], ["Cu", 2.685, 6.058, 14.989], ["Cu", 0.897, 7.903, 15.372], ["Cu", 2.685, 0.59, 15.695], ["Cu", 0.897, 2.32, 16.012], ["Cu", 2.685, 4.002, 16.335], ["Cu", 0.897, 5.748, 16.693], ["Cu", 2.685, 7.539, 17.069], ["Cu", 0.897, 0.198, 17.433], ["Cu", 2.685, 1.945, 17.789], ["Cu", 0.897, 3.685, 18.128], ["Cu", 2.685, 5.428, 18.455], ["Cu", 0.897, 7.182, 18.808], ["Cu", 2.685, 8.939, 19.176], ["Cu", 0.897, 1.581, 19.534], ["Cu", 2.685, 3.338, 19.886], ["Cu", 0.897, 5.089, 20.228], ["Cu", 2.685, 6.834, 20.57], ["Cu", 0.897, 8.587, 20.926], ["Cu", 2.685, 1.227, 21.282]], "upper_crystal": {"fills_the_heights_above_A": 21.457, "vectors_A": [[3.5757, 0.0, 0.0], [0.0, 9.1162, 0.0], [-1.7878, 1.7531, 0.3506]], "atoms_A": [["Cu", 0.897, 3.682, 18.127]]}}, "run_times": ["r²SCAN relaxation between two leads, in our DFT code (92 atoms): 11 s on one H200.", "r²SCAN relaxation of a bicrystal and its third vector, in our DFT code (204 atoms): 150 s on 32 vCPUs (AMD EPYC).", "r²SCAN relaxation of a bicrystal and its third vector, in our DFT code (204 atoms): 11 s on one H100.", "r²SCAN relaxation between two leads, in our DFT code, 2 runs (92 to 276 atoms): 230 to 1,362 s each on 32 vCPUs (Intel Xeon).", "r²SCAN transmission in our DFT code, 2 runs (138 to 414 atoms): 135 to 1,718 s each on one H100.", "PBEsol transmission in our DFT code, 2 runs (138 to 414 atoms): 113 to 1,013 s each on one H100.", "LAK transmission in our DFT code, 2 runs (138 to 414 atoms): 120 to 1,490 s each on one H100.", "r²SCAN relaxation of a bicrystal and its third vector, in our DFT code, 2 runs (68 atoms): 42 to 118 s each on 16 vCPUs (Intel Xeon, Intel Xeon 6975P-C).", "r²SCAN transmission in our DFT code (138 atoms): 9,539 s on 32 vCPUs (Intel Xeon).", "PBEsol transmission in our DFT code (138 atoms): 2,107 s on 32 vCPUs (AMD EPYC).", "LAK transmission in our DFT code (138 atoms): 2,546 s on 32 vCPUs (AMD EPYC)."]}